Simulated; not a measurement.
{"formula": "La3Zn4Si2", "space_group": "C2/m", "property": "plasma frequency and Fermi velocity", "method": {"name": "r²SCAN", "program": "The DFT code and BoltzTraP2 26.3.1", "known_error": "In our tests on 28 metals, its plasma frequencies missed the measured ones by 13% in the median and were mostly too high, most of all in the magnets Fe and FeSn, at 1.7 and 2.6 times the measured."}, "notes": ["BoltzTraP2 interpolated the bands from 757 irreducible k-points. The sums over the Fermi surface are at 300 K, without spin–orbit coupling. The plasma frequency is Drude's, unscreened. All electrons are taken to have one mean free path λ, which isn't calculated. Correlations that make electrons heavier are left out."], "values": {"plasma_frequency_eV": 2.3, "rms_fermi_velocity_1e5_m_per_s": 2.71, "resistivity_times_mean_free_path_1e-16_ohm_m2": 27.5, "lowest_plasma_frequency_eV": 1.79, "highest_plasma_frequency_eV": 2.7, "resistivity_times_mean_free_path_along_best_axis_1e-16_ohm_m2": 21.1, "resistivity_times_mean_free_path_along_worst_axis_1e-16_ohm_m2": 40.4}, "structure": {"cell": {"a": 11.397, "b": 4.256, "c": 8.679, "beta": 101.99}, "sites": [["La", "2a", 0, 0, 0], ["La", "4i", 0.3314, 0, 0.3457], ["Zn", "4i", 0.0384, 0, 0.3704], ["Zn", "4i", 0.2637, 0, 0.9284], ["Si", "4i", 0.3874, 0, 0.7232]], "relaxed_in": "r²SCAN", "starting_structure": "a calculated one from the Alexandria database"}, "ground_state": {"method": "r²SCAN", "program": "dft", "energy_above_hull_meV_per_atom": 21, "magnetic_order": "none"}, "notes_on_the_results": {"notes": ["The plasma frequency is 2.70 eV along b, 2.34 at 5° from [10−1] and 1.79 at 10° from [101], with a root mean square of 2.30. On their own k-mesh, these sums have 0.63 states per eV and atom at the Fermi level.", "The resistivity times λ is 21.1 × 10⁻¹⁶ Ω m² along b, 27.2 along [10−1] and 40.4 at 15° from [101], with a harmonic mean of 27.5."]}, "run_times": {"this_property": ["r²SCAN single point with band energies, 5 runs (9 atoms, 225 k-points): from 11 s (bands at 112 k-points) to 44 s (bands at 757 k-points) on 16 vCPUs (AMD EPYC), summing to 1.8 min.", "BoltzTraP2, band interpolation and Boltzmann transport, 3 runs (9 atoms, 6 bands): from 2 s (112 irreducible k-points) to 4 s (757 irreducible k-points) on 4 vCPUs (AMD EPYC), summing to 8 s.", "Together these used 29 vCPU-minutes."]}}